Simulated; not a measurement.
{"formula": "PtPb4", "space_group": "P4/nbm", "property": "plasma frequency and Fermi velocity", "method": {"name": "r²SCAN", "program": "The DFT code and BoltzTraP2 26.3.1", "known_error": "In our tests on 28 metals, its plasma frequencies missed the measured ones by 13% in the median and were mostly too high, most of all in the magnets Fe and FeSn, at 1.7 and 2.6 times the measured."}, "notes": ["BoltzTraP2 interpolated the bands from 1210 irreducible k-points. The sums over the Fermi surface are at 300 K, without spin–orbit coupling. The plasma frequency is Drude's, unscreened. All electrons are taken to have one mean free path λ, which isn't calculated. Correlations that make electrons heavier are left out."], "structure": {"origin_choice": 2, "cell": {"a": 6.74, "c": 6.069}, "sites": [["Pt", "2a", 0.25, 0.25, 0], ["Pb", "8m", 0.0753, 0.9247, 0.2517]], "relaxed_in": "r²SCAN", "starting_structure": "a measured one from the Crystallography Open Database"}, "values": {"plasma_frequency_eV": 4.73, "rms_fermi_velocity_1e5_m_per_s": 6.79, "resistivity_times_mean_free_path_1e-16_ohm_m2": 16.4, "lowest_plasma_frequency_eV": 4.62, "highest_plasma_frequency_eV": 4.94, "resistivity_times_mean_free_path_along_best_axis_1e-16_ohm_m2": 15.1, "resistivity_times_mean_free_path_along_worst_axis_1e-16_ohm_m2": 17.2}, "ground_state": {"method": "r²SCAN", "program": "dft", "energy_above_hull_meV_per_atom": 0, "magnetic_order": "none"}, "notes_on_the_results": {"notes": ["The plasma frequency is 4.62 eV in the ab plane and 4.94 along c, with a root mean square of 4.73. On their own k-mesh, these sums have 0.51 states per eV and atom at the Fermi level.", "The resistivity times λ is 17.2 × 10⁻¹⁶ Ω m² in the ab plane and 15.1 along c, with a harmonic mean of 16.4."]}, "run_times": {"this_property": ["r²SCAN single point with band energies (10 atoms, 160 k-points, bands at 36 k-points): 16 s on 4 vCPUs (AMD EPYC).", "r²SCAN single point with band energies, 8 runs (10 atoms, 160 k-points): from 11 s (bands at 90 k-points) to 41 s (bands at 1,210 k-points) on 16 vCPUs (AMD EPYC), summing to 2.5 min.", "BoltzTraP2, band interpolation and Boltzmann transport, 5 runs (10 atoms): from 6 s (6 bands, 36 irreducible k-points) to 24 s (7 bands, 1,210 irreducible k-points) on 4 vCPUs (AMD EPYC), summing to 59 s.", "Together these used 45 vCPU-minutes."]}}